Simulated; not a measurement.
{"formula": "AgAlS2", "space_group": "I-42d", "property": "point defect", "of": {"defect": "Cr on Al's site"}, "method": {"name": "HSE06 supercell at one k-point, with the atoms held where r²SCAN left them after a search in PBEsol, and corrected for its size", "program": "VASP 6.6.1, with our DFT code for the band gap and the permittivities, and pydefect 0.10.1 for the correction", "known_error": "Twelve levels of V to Ni in five semiconductors, none an oxide or halide, lay 0.2 eV too near the valence band on average and up to 0.75."}, "notes": ["Charges from +3 to −3 were calculated, in a supercell of 48 atoms whose images lie 10.4 Å apart. There, at one mean-value k-point, away from Γ, VASP relaxed 35 defect structures with PBEsol, and then, with r²SCAN, the best at each charge that the defect held. A relaxation stops, often at its first step in the second functional, once it is predicted to gain under 4 meV more in the first or 8 meV in the second, and that gain is counted. One that runs out of steps may have up to 50 meV left. The size correction (after Kumagai and Oba) uses a static permittivity of 7.5 to 7.7 by axis.", "Where Cr has a partly filled d or f shell, its levels are less sure, since its structures and spins are r²SCAN's, and a hybrid too can misplace such a shell.", "Only the nearest neighbours are listed, so longer bonds may be left out.", "The remaining notes are on the crystal's structure and ground state.", "r²SCAN puts Cu's and Ag's filled d levels too high, so such a compound's gap is typically 0.6 to 1.1 eV too narrow, and can close."], "caution": "Some of these results are doubtful; see the notes after them.", "structure": {"cell": {"a": 5.732, "c": 10.34}, "sites": [["Ag", "4a", 0, 0, 0], ["Al", "4b", 0, 0, 0.5], ["S", "8d", 0.2953, 0.25, 0.125]], "relaxed_in": "r²SCAN", "starting_structure": "a measured one from the Crystallography Open Database"}, "values": {"host_band_gap_eV": 3.15, "stable_charges": [1, 0, -1], "transition_levels": [{"charges": "+1/0", "above_valence_band_eV": 0.55, "below_conduction_band_eV": 2.6}, {"charges": "0/-1", "above_valence_band_eV": 1.69, "below_conduction_band_eV": 1.46}]}, "ground_state": {"method": "r²SCAN", "program": "our DFT code", "energy_above_hull_meV_per_atom": 0, "magnetic_order": "none"}, "notes_on_the_results": {"notes": ["VASP then ran HSE06 on four of the defect's structures and on the perfect cell, with the atoms held. Those are the states that were stable in r²SCAN or might become so, and the hybrid hasn't tested any other charge. The valence-band top is the perfect cell's highest level, moved by r²SCAN's step from its k-point to the true top, and the gap of 3.2 eV is HSE06's by our DFT code.", "As the Fermi level rises through the gap, the defect's charge goes from +1 to 0, then −1. (+1/0) lies 0.55 eV above the valence-band top and 2.60 eV below the conduction-band bottom. (0/−1) lies 1.69 eV above the valence-band top and 1.46 eV below the conduction-band bottom.", "Counting from the valence-band top, the study from r²SCAN's energies, in the same gap, has (+1/0) at 1.05 eV; (0/−1) at 2.08 eV.", "At a charge of +1, with two unpaired electrons and 82% of the atoms' spin on one Cr, it has 4 S at 2.23 Å, where Al had 4 S at 2.26 Å. At a charge of 0, with three unpaired electrons and 91% of the atoms' spin on one Cr, it has 4 S at 2.30 Å, where Al had 4 S at 2.26 Å. At a charge of −1, with four unpaired electrons and 96% of the atoms' spin on one Cr, it has 4 S at 2.34 to 2.40 Å, where Al had 4 S at 2.26 Å.", "HSE06 often makes so wide a gap too narrow, by a few tenths of an eV or, in the widest, by over 2 eV, so levels may lie further from one edge or both than is given, and one just inside the true gap may be missed."]}, "run_times": {"this_property": ["Our DFT code, r²SCAN single point (8 atoms, 75 k-points): 3 s on 4 vCPUs (AMD EPYC).", "Our DFT code, HSE06 single point with band energies (8 atoms, 75 k-points, bands at 2 k-points): 19 s on 16 vCPUs (AMD EPYC).", "Our DFT code, r²SCAN single point with band energies (8 atoms, 5×5×5 k-mesh, bands at 4 k-points): 4 s on 4 vCPUs (AMD EPYC).", "Our DFT code, r²SCAN DFPT Γ-point phonons, permittivity and Born charges with their ground state (8 atoms, 5×5×5 k-mesh, 5×5×5 k-mesh for the density and further k-points of its own for the field's response): 40 s on 16 vCPUs (Intel Xeon).", "pydefect, finite-size charge corrections, 39 runs: 2 to 3 s each on 4 vCPUs (AMD EPYC), summing to 82 s.", "Its runs, timed or not, include those on the perfect crystal, and the semilocal search for the defect's structures."]}}